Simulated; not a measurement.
{"formula": "Y3CuSiS7", "space_group": "P6_3", "property": "point defect", "of": {"defect": "Y vacancy"}, "method": {"name": "r²SCAN supercell at one k-point, searched from several starting structures in PBEsol, corrected for its size, and set against HSE06's band edges", "program": "VASP 6.6.1, with our DFT code for the band edges and the permittivity, and pydefect 0.10.1 for the correction", "known_error": "This sort of defect wasn't checked systematically, but donors' levels deeper than 0.1 eV were 0.4 eV from measured ones on average, and anion vacancies' 0.6 eV, and localised holes were up to 0.8 eV too deep; formation energies were 0.5 eV off for Schottky and Frenkel pairs, nearly all in halides, and a like calculation of neutral oxygen vacancies was 0.8 eV off."}, "notes": ["Charges from +3 to −3 were calculated, in a supercell of 48 atoms whose images lie 9.9 Å apart. There, at one mean-value k-point, away from Γ, VASP relaxed 55 defect structures with PBEsol, and then, with r²SCAN, the best at each charge that the defect held. A relaxation stops, often at its first step in the second functional, once it is predicted to gain under 4 meV more in the first or 8 meV in the second, and that gain is counted. One that runs out of steps may have up to 50 meV left. The size correction (after Kumagai and Oba) uses a static permittivity of 14.5 to 17.0 by axis.", "The remaining notes are on the crystal's structure and ground state.", "r²SCAN puts Cu's and Ag's filled d levels too high, so such a compound's gap is typically 0.6 to 1.1 eV too narrow, and can close."], "caution": "Some of these results are doubtful; see the notes after them.", "values": {"host_band_gap_eV": 2.75, "stable_charges": [3, 1, -2, -3], "further_charges_may_be_stable": true, "transition_levels": [{"charges": "+3/+1", "above_valence_band_eV": 0.11, "below_conduction_band_eV": 2.64}, {"charges": "+1/-2", "above_valence_band_eV": null, "below_conduction_band_eV": null}, {"charges": "-2/-3", "above_valence_band_eV": 1.35, "below_conduction_band_eV": 1.4, "kind": "hole localised at the defect"}], "formation_energy_with_fermi_level_at_valence_band_top_eV": {"+3": 1.75, "+1": 1.96, "0": 3.23, "-1": 3.29, "-2": 3.94, "-3": 5.29}, "formation_energy_with_fermi_level_in_mid_gap_eV": 1.17, "growth_for_these_energies": {"favours_the_defect": "most", "chemical_potentials_from_elements_at_0_K_eV": {"Y": -6.1}, "in_equilibrium_with": ["elemental S", "solid SiS₂ from the Materials Project", "solid Cu₃SiS₄ from Alexandria"]}, "opposite_growth": {"chemical_potentials_from_elements_at_0_K_eV": {"Y": -4.17}, "in_equilibrium_with": ["elemental Si", "solid Cu₄Si from our own calculations", "solid Y₂S₃ (structure by analogy)"], "adds_to_formation_energy_eV": 1.94}, "unpaired_electrons": {"+3": 0, "+1": 0, "-2": 1, "-3": 0}, "capture_of_a_carrier": {"charge_before": -2, "captures": "electron", "zero_phonon_line_eV": 1.4, "relaxation_energy_eV": 0.34, "mean_phonon_energy_meV": 24, "huang_rhys_factor": 13.9, "classical_barrier_to_nonradiative_capture_eV": 0.83, "emission_peak_if_radiative_eV": 1.06, "emission_width_at_300_K_eV": 0.32}}, "structure": {"cell": {"a": 9.887, "c": 5.704}, "sites": [["Y", "6c", 0.1291, 0.3574, 0], ["Cu", "2a", 0, 0, 0.4558], ["Si", "2b", "1/3", "2/3", 0.5892], ["S", "2b", "1/3", "2/3", 0.2209], ["S", "6c", 0.0941, 0.2565, 0.4713], ["S", "6c", 0.1072, 0.5835, 0.7375]], "relaxed_in": "r²SCAN", "starting_structure": "a calculated one from the Materials Project"}, "ground_state": {"method": "r²SCAN", "program": "our DFT code", "energy_above_hull_meV_per_atom": 0, "magnetic_order": "none"}, "notes_on_the_results": {"notes": ["Aligned by the mean electrostatic potential, HSE06's valence-band top lies 0.52 eV below r²SCAN's, and its conduction-band bottom 0.15 eV above r²SCAN's, whose gap is 2.08 eV with the supercell's settings. Unless it is said below, a deep level stays put while those edges move, so its depth changes by that edge's shift.", "The level (+3/+1) takes more than one electron at once (negative U), and there the charge +2 lies 0.78 eV higher. The level (+1/−2) isn't settled, since if the localised hole comes out too deep, it comes out too near the valence band. The crossing (+1/−3) doesn't depend on that, and lies 0.83 eV above the valence-band top. At the level (−2/−3) the hole is localised on a single Cu (one with 3 S neighbours). Its energy is taken from the orbital that it empties, in the distorted cell with that orbital filled, since r²SCAN would spread it out, and moves with the valence-band top from r²SCAN to HSE06. It isn't clear whether one of its orbitals shifts with a band edge from r²SCAN to HSE06, which leaves its deepest level unsettled.", "At a charge of −3, its 8 nearest S (at first 2.76 to 3.14 Å away) move about 0.1 Å outwards, and its nearest Cu (at first 3.11 Å away) moves about 0.05 Å inwards. At a charge of +1, one S atom nearby moves 1.6 Å towards the site, and then has 2 S at 2.10 Å. At a charge of +3, one S atom nearby moves 1.6 Å towards the site, and then has 2 S at 2.11 Å, while one other S atom moves 1.1 Å, and 5 atoms have between them formed 3 S–S bonds of 2.11 Å. At a charge of −2 the defect has the localised hole. 60% of its orbital is on one Cu, with 25% in all on three S nearby. The Cu's 3 bonds to S, of 2.21 to 2.27 Å, change by between −0.04 and +0.03 Å.", "At a charge of −1 it or the atoms near it can rearrange, but the best such structure that was found misses being stable by 0.00 eV where it comes nearest: its 8 nearest S (at first 2.76 to 3.14 Å away) move by up to 0.3 Å outwards and 0.6 Å inwards, and its nearest Cu (at first 3.11 Å away) moves about 0.55 Å inwards.", "At a charge of −2 the defect can capture an electron from the conduction-band bottom, which frees 1.40 eV. The atoms then move, by 2.9 amu^½ Å in mass-weighted distance, and give 0.34 eV to phonons, so the emission peaks at 1.06 eV. Of that relaxation, 0.09 eV is the correction for the cell's size, mostly for the ions' polarisation beyond it. The motion and its forces are only those within the cell. By the forces that set off that motion, the phonons' mean energy is 24 meV, and so the Huang–Rhys factor is 14. That makes the band 0.21 eV wide at half its height in the cold, and 0.32 eV at 300 K. The two states' parabolas cross 0.83 eV up, which is the classical barrier to capture without light. Any error in HSE06's gap passes into these energies. Stiff modes rule the phonons' mean energy, so the Huang–Rhys factor is a lower bound. In our tests in GaN, this method's emission peaks were 0.15 to 0.9 eV too low.", "At a charge of −1 or above, the vacancy's holes can bond the anions around it in many ways. So further starting structures brought those anions together, or moved one towards the empty site. The most promising new structures, if any, were also relaxed in r²SCAN, and count where it finds them clearly lower. A still lower one isn't ruled out. That near the valence-band top, and at so high a charge, (+3/+1) may not lie in the gap at all, given the error of the correction for the cell's size.", "These numbers aren't settled, and are only for information. With the Fermi level at the valence-band top, the formation energy came out at 2.63 eV at a charge of +2. Counted from the valence-band top, the runs put the level (+1/−2) at 0.66 eV.", "With the Fermi level less than 0.99 eV below the conduction-band bottom its energy is below zero, so it would form until it had pushed the Fermi level back.", "The size correction reaches 1.9 eV, so the energy at a charge of −3 is less sure. The level (+3/+1) lies inside r²SCAN's own valence band, and would leave the gap if it moved with that edge to HSE06's. Only the nearest neighbours are listed, so longer bonds may be left out. HSE06 often makes so wide a gap too narrow, by a few tenths of an eV or, in the widest, by over 2 eV, so levels may lie further from one edge or both than is given, and one just inside the true gap may be missed. The edges' error also passes into the formation energies of charged states, and of those with a shallow or localised carrier."]}, "run_times": {"this_property": ["Our DFT code, r²SCAN single point (24 atoms, 36 k-points): 24 s on 4 vCPUs (Intel Xeon).", "Our DFT code, HSE06 single point with band energies (24 atoms, 36 k-points, bands at 2 k-points): 3.7 min on 16 vCPUs (Intel Xeon).", "Our DFT code, r²SCAN single point with band energies (24 atoms, 45 k-points, bands at 4 k-points): 35 s on 4 vCPUs (Intel Xeon).", "Our DFT code, r²SCAN DFPT Γ-point phonons, permittivity and Born charges with their ground state (24 atoms, 45 k-points, further k-points of its own for the field's response): 1.9 min on 16 vCPUs (AMD EPYC).", "pydefect, finite-size charge corrections, 68 runs: 2 to 5 s each on 4 vCPUs (AMD EPYC), summing to 3.6 min.", "Its runs, timed or not, include those on the perfect crystal, and any on an element, but not those behind its hull of competing phases."]}}